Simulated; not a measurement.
{"formula": "Ag3VSe3S", "space_group": "R3m", "property": "infrared spectrum", "method": {"name": "r²SCAN+rVV10, from the harmonic vibrations at Γ and the Born charges, with the response to a field in r²SCAN", "program": "dft", "known_error": "In our tests of r²SCAN on 200 measured infrared and Raman lines of 41 crystals, half of the frequencies were within 1.6% and nine in ten within 7%, soft ones worst, but no intensity was compared with a measurement."}, "notes": ["By symmetry, the optical modes are 5A1 + 7E, seen in both Raman and infrared spectra; and 2A2, seen in neither.", "Only a few kinds of bond are examined in naming a mode's motion, so it may also stretch others.", "The lines are at their harmonic, transverse frequencies. Stability away from Γ wasn't calculated. Intensities are areas, averaged over directions and for a mole of the formula as it's written. A relative one has the largest as 100, and is null where symmetry forbids the line. Brackets give the direction of the field that is absorbed. Only the main shares of the kinetic energy are given.", "The remaining notes are on the crystal's structure and ground state.", "r²SCAN+rVV10 puts Cu's and Ag's filled d levels too high, so such a compound's gap is typically 0.6 to 1.1 eV too narrow, and can close."], "structure": {"cell": {"a": 8.378, "c": 10.852}, "sites": [["Ag", "9b", 0.1674, 0.8326, 0], ["V", "3a", 0, 0, 0.1655], ["Se", "9b", 0.1562, 0.8438, 0.2374], ["S", "3a", 0, 0, 0.9614]], "relaxed_in": "r²SCAN+rVV10", "starting_structure": "a calculated one from the Open Quantum Materials Database"}, "values": {"infrared_active_lines": 12, "strongest_line_cm-1": 396, "its_intensity_km_per_mol": 195, "total_intensity_km_per_mol": 404, "highest_polar_longitudinal_frequency_cm-1": 405, "lines": [{"frequency_cm-1": 28, "symmetry": "A2", "relative_intensity": null, "raman_active": false, "kinetic_energy": "Ag 71%, Se 29%"}, {"frequency_cm-1": 32, "symmetry": "E (⊥ c)", "relative_intensity": 0, "raman_active": true, "kinetic_energy": "Ag 79%, Se 17%"}, {"frequency_cm-1": 96, "symmetry": "E (⊥ c)", "relative_intensity": 9, "raman_active": true, "kinetic_energy": "Ag 73%, Se 26%"}, {"frequency_cm-1": 106, "symmetry": "A1 (∥ c)", "relative_intensity": 2, "raman_active": true, "kinetic_energy": "Ag 89%"}, {"frequency_cm-1": 126, "symmetry": "A1 (∥ c)", "relative_intensity": 9, "raman_active": true, "kinetic_energy": "Ag 36%, Se 25%, V 23%"}, {"frequency_cm-1": 126, "symmetry": "E (⊥ c)", "relative_intensity": 7, "raman_active": true, "kinetic_energy": "Ag 50%, Se 33%, V 16%"}, {"frequency_cm-1": 176, "symmetry": "A2", "relative_intensity": null, "raman_active": false, "kinetic_energy": "Se 71%, Ag 29%"}, {"frequency_cm-1": 179, "symmetry": "E (⊥ c)", "relative_intensity": 0, "raman_active": true, "kinetic_energy": "Se 80%, Ag 19%"}, {"frequency_cm-1": 191, "symmetry": "E (⊥ c)", "relative_intensity": 1, "raman_active": true, "kinetic_energy": "Se 81%, Ag 18%"}, {"frequency_cm-1": 199, "symmetry": "A1 (∥ c)", "relative_intensity": 1, "raman_active": true, "kinetic_energy": "Se 75%, Ag 23%"}, {"frequency_cm-1": 239, "symmetry": "A1 (∥ c)", "relative_intensity": 0, "raman_active": true, "kinetic_energy": "Se 53%, S 23%, V 22%"}, {"frequency_cm-1": 270, "symmetry": "E (⊥ c)", "relative_intensity": 27, "raman_active": true, "kinetic_energy": "S 63%"}, {"frequency_cm-1": 314, "symmetry": "E (⊥ c)", "relative_intensity": 51, "raman_active": true, "kinetic_energy": "V 61%, S 25%"}, {"frequency_cm-1": 396, "symmetry": "A1 (∥ c)", "relative_intensity": 100, "raman_active": true, "kinetic_energy": "S 53%, V 46%", "motion": "stretches V–S"}]}, "ground_state": {"method": "r²SCAN+rVV10", "program": "dft", "energy_above_hull_meV_per_atom": 92, "magnetic_order": "none"}, "notes_on_the_results": {"notes": ["The Born charges, as means over directions and each element's atoms, are 0.32 for Ag, 1.51 for V, −0.60 for Se and −0.66 for S. A line's dipole needn't follow from the mean Born charges, since their principal values run from −1.78 to 0.02 for Se and from −2.18 to 0.10 for S."]}, "run_times": {"this_property": ["r²SCAN+rVV10 finite-difference Γ-point phonons with their ground state (8 atoms, 108 k-points): 1.9 min on 16 vCPUs (Intel Xeon).", "r²SCAN DFPT permittivity and Born charges with their ground state (8 atoms, 108 k-points, further k-points of its own for the field's response): 18 s on 16 vCPUs (AMD EPYC).", "Together these used 35 vCPU-minutes."]}}